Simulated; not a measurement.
{"formula": "Ru2Si3", "space_group": "P-4c2", "property": "Seebeck coefficient against doping and temperature", "of": {"carriers": "holes"}, "method": {"name": "Boltzmann equation at a constant relaxation time, on HSE06's bands with spin–orbit coupling, as our own script fitted them to its levels and r²SCAN's", "program": "The DFT code and BoltzTraP2 26.3.1", "known_error": "In our tests on 16 doped crystals with gaps under 1 eV in r²SCAN, it missed 66 measured coefficients by 20 μV/K in the median, and nine in ten by under 70. Our checks add no k-points between the lines that a note describes, so a value can occasionally be off by several times what they show, above all where many bands cross near an edge, as in a supercell."}, "notes": ["In an intermetallic compound of a transition metal, HSE06 can make the gap far too wide.", "Each mass is that of one parabolic band with as many holes and the same conductivity or Seebeck coefficient. Those are of the holes alone, and count the undoped crystal's own among them.", "The values without an axis are for grains of all orientations side by side.", "While one sign of carrier conducts, the coefficient depends on how the relaxation time changes with energy, and not on its length. The second set of values has scattering in proportion to the density of states, which in doped crystals missed measurements by more, nearly always falling short, and sometimes had the wrong sign.", "Doping only moves the Fermi level in the static crystal's bands, which is crude at 10²¹ per cm³. Phonon drag and polarons are left out, and whether the crystal can be so doped or so heated isn't calculated.", "The remaining notes are on the crystal's structure and ground state.", "A real form can lie above another if it is made at high pressure or temperature. DFT can also misrank two forms, as r²SCAN puts rutile above anatase, and hcp Co above bcc.", "In an intermetallic compound, boride, carbide or silicide of a transition metal, the gap in r²SCAN can be too wide as well as too narrow."], "caution": "Some of these results are doubtful; see the notes after them.", "structure": {"cell": {"a": 5.568, "c": 8.861}, "sites": [["Ru", "2a", 0, 0, 0.25], ["Ru", "2d", 0.5, 0.5, 0], ["Ru", "4i", 0, 0.5, 0.1275], ["Si", "4e", 0.3286, 0.3286, 0.25], ["Si", "8j", 0.1443, 0.2963, 0.907]], "relaxed_in": "r²SCAN", "starting_structure": "a calculated one from the Materials Project"}, "values": {"net_doping_per_cm3": [1e+18, 1e+19, 1e+20, 1e+21], "seebeck_coefficient_microvolt_per_K": {"300 K": [377, 190, 56, 39], "600 K": [472, 278, 116, 67], "900 K": [475, 348, 178, 91]}, "seebeck_coefficient_with_scattering_by_density_of_states_microvolt_per_K": {"300 K": [329, 146, null, -4], "600 K": [414, 221, 54, -35], "900 K": [448, 271, 90, -30]}, "seebeck_coefficient_by_axis_microvolt_per_K": {"a": {"300 K": [375, 188, 54, 53], "600 K": [470, 277, 119, 88], "900 K": [416, 354, 192, 113]}, "c": {"300 K": [379, 191, 58, 27], "600 K": [473, 279, 115, 49], "900 K": [515, 343, 169, 71]}}, "conductivity_over_relaxation_time_1e18_per_ohm_m_s": {"300 K": [0.079, 0.77, 6.9, 33], "600 K": [0.072, 0.71, 6.2, 31], "900 K": [0.073, 0.6, 5.2, 28]}, "conductivity_over_relaxation_time_by_axis_1e18_per_ohm_m_s": {"a": {"300 K": [0.045, 0.44, 3.8, 23], "600 K": [0.041, 0.4, 3.5, 22], "900 K": [0.044, 0.34, 3.0, 20]}, "c": {"300 K": [0.14, 1.4, 13, 52], "600 K": [0.13, 1.3, 12, 49], "900 K": [0.13, 1.1, 9.6, 45]}}, "undoped_seebeck_coefficient_microvolt_per_K": {"600 K": 430, "900 K": 269}, "undoped_seebeck_coefficient_with_scattering_by_density_of_states_microvolt_per_K": {"600 K": 726, "900 K": 488}, "undoped_seebeck_coefficient_by_axis_microvolt_per_K": {"a": {"600 K": 106, "900 K": 20}, "c": {"600 K": 736, "900 K": 520}}, "undoped_conductivity_over_relaxation_time_1e18_per_ohm_m_s": {"600 K": 0.0011, "900 K": 0.033}, "undoped_conductivity_over_relaxation_time_by_axis_1e18_per_ohm_m_s": {"a": {"600 K": 0.00081, "900 K": 0.025}, "c": {"600 K": 0.0017, "900 K": 0.05}}, "undoped_carriers_of_each_sign_per_cm3": {"600 K": 1.2e+16, "900 K": 4.1e+17}, "fermi_level_below_the_valence_band_top_eV": {"300 K": [-0.05, 0.02, 0.18, 0.44], "600 K": [-0.15, -0.03, 0.15, 0.43], "900 K": [-0.28, -0.11, 0.11, 0.4]}, "conductivity_mass_in_electron_masses": {"300 K": [0.36, 0.36, 0.41, 0.87], "600 K": [0.39, 0.4, 0.45, 0.92], "900 K": [0.46, 0.47, 0.54, 1.0]}, "seebeck_mass_in_electron_masses": {"300 K": [0.4, 0.41, 0.41, 1.3], "600 K": [0.42, 0.43, 0.47, 1.1], "900 K": [0.49, 0.5, 0.57, 1.1]}, "highest_power_factor_over_relaxation_time_1e10_W_per_m_K2_s": {"300 K": 5.5, "600 K": 14, "900 K": 24}, "doping_at_that_power_factor_per_cm3": {"300 K": 7e+20, "600 K": 8e+20, "900 K": 8e+20}, "seebeck_coefficient_at_that_power_factor_microvolt_per_K": {"300 K": 45, "600 K": 72, "900 K": 99}, "with_a_coefficient_of_at_least_100_microvolt_per_K": {"highest_power_factor_over_relaxation_time_1e10_W_per_m_K2_s": {"300 K": 3.0, "600 K": null, "900 K": 24}, "doping_at_that_power_factor_per_cm3": {"300 K": 2e+19, "600 K": null, "900 K": 7e+20}, "seebeck_coefficient_at_that_power_factor_microvolt_per_K": {"300 K": 131, "600 K": null, "900 K": 101}}, "gap_of_these_bands_eV": 0.87}, "ground_state": {"method": "r²SCAN", "program": "dft", "energy_above_hull_meV_per_atom": 27, "magnetic_order": "none"}, "notes_on_the_results": {"notes": ["The bands are r²SCAN's, corrected by a fit to HSE06's own levels at 36 k-points. Near the edges the fit misses a point that is left out of it by about 5 meV, on average.", "The bands have a gap of 0.87 eV, against a gap of 0.52 eV in r²SCAN with spin–orbit coupling. HSE06 was made self-consistent on a thin k-mesh, which can widen a narrow gap by about 0.05 eV.", "Within 0.3 eV of their top, the valence bands have maxima at Γ (one valley).", "The sums count the calculated bands' states within 1.2 eV of the band edges, with BoltzTraP2's limit on the Fermi function's argument (fd._FD_XMAX) set to 60. For the second set, our script finds the mean squared velocity at each energy in bins of 0.005 meV, on up to eight randomly shifted k-meshes.", "BoltzTraP2 interpolated the bands from 243 k-points that symmetry leaves distinct, and misses further points near the edges by about 1 meV. The crystal's lattice planes lie up to 8.9 Å apart, so each k-point near a band edge was put on a line of 12 across the zone, at right angles to those planes. As a check, the sums were repeated with lines of half as many, and with a Fourier series that is smoother from one line to the next, each time with other random shifts. That changes the given tables of Seebeck coefficients and conductivities by 5% or less, with a coefficient's size taken as at least 86 μV/K and at most 500. Any that it changes by over 5%, or doesn't give, is null, as is an axis's coefficient wherever its conductivity is. So is any mass or power factor that rests on one, or itself changes by over 10%, or whose best doping isn't settled.", "The undoped crystal's own electrons and holes change the coefficient by 10 μV/K or more up to 10¹⁸ per cm³ at 900 K, and the second set's often at heavier doping and lower temperature too. Those values hang on the gap, and on giving electrons and holes the same relaxation time.", "The undoped values hang on the gap, and the coefficient above all on the assumption that electrons and holes have the same relaxation time. At 600 K they hold only for a perfect crystal, since a real one's defects can outnumber so few carriers. At 300 K so few carriers cross the gap that they aren't given.", "The highest power factor is sought among the dopings of 10¹⁷ to 10²¹ per cm³ that give the coefficient the carriers' own sign, and leave the Fermi level within 0.5 eV of the gap. At 300, 600 and 900 K its coefficient is under 100 μV/K in size, so the carriers' own conduction of heat would leave a poor thermoelectric.", "The remaining notes are on the crystal's structure and ground state.", "The crystal lies 27 meV per atom above another structure of this formula, one from the Materials Project in space group Pbcn."]}, "run_times": {"this_property": ["r²SCAN+SOC single point with band energies, 5 runs (20 atoms, 64 k-points): from 12 s (bands at 4 k-points) to 57 s (bands at 68 k-points) on 16 vCPUs (AMD EPYC), summing to 2.7 min.", "Gaussian-process model of a hybrid's correction to the bands, 3 runs: 2 to 3 s each on 4 vCPUs (AMD EPYC), summing to 7 s.", "HSE06+SOC single point with band energies, 3 runs (20 atoms, 18 k-points, light settings): from 81 s to 3.7 min (both of those: bands at 9 k-points) on 32 vCPUs (AMD EPYC), summing to 6.4 min.", "r²SCAN+SOC single point with band energies, 2 runs (20 atoms, 64 k-points, bands at 83 k-points): 1.8 to 2.1 min each on 16 vCPUs (Intel Xeon).", "BoltzTraP2, band interpolation and Boltzmann transport, 3 runs (20 atoms, 22 bands): from 23 s (243 irreducible k-points) to 29 s (178 irreducible k-points) on 4 vCPUs (AMD EPYC), summing to 80 s.", "BoltzTraP2, band interpolation and search for valleys (20 atoms, 22 bands, 83 irreducible k-points): 3 s on 4 vCPUs (AMD EPYC).", "Together these used 5.3 vCPU-hours."]}}